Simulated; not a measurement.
{"subject": "Segregation of V to the coincidence interface of Mo(110) with bcc Ta(110)", "series": ["Guests at the coincidence interface of Mo(110) with bcc Ta(110), in which the guest changes", "V at the interfaces of Mo (bcc), in which the other material or the faces that meet changes"], "method": "Plane-wave PAW r²SCAN, at a cutoff of 450 eV, with no spin–orbit coupling, zero-point energy or entropy. The periodic cell has 87 sites and one guest for every 0.63 nm² of the interface, 8.2 Å from its images. Its size is fixed, and its second interface, whose atoms are held, is 13.6 Å away across the Mo. The learned potential PET-MAD proposed forms at the interface from 34 starts. r²SCAN relaxed 10 of those forms, mostly the likeliest to be lowest. The perfect crystal, in a cell of 128 sites, was searched likewise. The starts had the guest both on sites and in holes, and an atom that it replaces goes to the perfect crystal. The interface has more symmetry than the whole cell, so some of the forms that were relaxed may be near copies. Only the lowest of any that match is listed. A guest beside a vacancy wasn't tried, and a large one may lie lower there. Nor was it tried on the sites of the Ta or inside that, where it may lie lower. Relaxations ran to 0.015 eV/Å, looser than the program's default, on 6 k-points with a Gaussian smearing of 0.25 eV. Each energy is a single point on 38 k-points, at a smearing of 0.15 eV, with a search for lower electronic states, extrapolated to no smearing. In those the program solves a few k-points and interpolates to the rest, which isn't its default, and the search's trials take a coarser mesh. The other cells' meshes are about as dense. The other methods are such single points on r²SCAN's lowest structures, scaled to their own volume of Mo: PBEsol (360 eV, lengths × 0.9932) and RPBE (360 eV, lengths × 1.008). Neighbours are an element's atoms up to 1.25 times as far as its nearest. A segregation energy is a form's energy less that of the guest's lowest form in the perfect crystal, so a negative one means that the interface binds it. Whether the guest would dissolve or precipitate isn't tested.", "known_errors": "In our tests on 6 cases at interfaces, twice the area moved the lowest segregation energy by 0.04 eV on average (8% of the mean size, and at most 0.11 eV), and the change in the work of separation by 0.07 eV on average (8% of the mean size, and at most 0.18 eV). Harder searches on other potentials found a form over 0.05 eV lower, in the bulk or at the interface, in none of 20 random cases, and on the faces in 4 of 20. None of those tests had a compound wire or SiO2. ", "lab_check": "Too few measurements could be compared to pass or fail our segregation energies at interfaces. Against the only one, a loosely measured enthalpy at Al's interface with Al₂O₃, r²SCAN bound the guest too weakly, by 57% of the measured size.", "clean_interface": {"method": "r²SCAN", "surface_cells_of_wire_and_partner": [9, 8], "angle_between_their_shortest_lattice_vectors_deg": 19.5, "wire_strain_percent": 0, "partner_principal_strains_percent": [1.1, 1.1], "wire_thickness_A": 13.6, "partner_thickness_A": 9.3, "wire_atoms_in_a_full_layer": 9, "wire_atoms_added_at_the_interface": 1, "wires_outer_layers": [{"atoms": 1, "spacing_from_the_partners_first_layer_A": 0.08}, {"atoms": 9, "spacing_from_the_partners_first_layer_A": 2.32}], "pairs_across_the_interface": {"Mo-Ta": {"shortest_A": 2.66, "within_3.89_A": {"pairs_per_nm2": 64.9, "mean_A": 3.0}}}, "work_of_separation_J_m2": 5.29, "parted_face": "The faces keep the interface's own arrangement or number of atoms, so they aren't both perfect.", "work_of_adhesion_against_a_perfect_face_J_m2": 5.01, "work_of_parting_one_layer_within_the_wire_J_m2": 6.02, "found_by": "learned potentials' searches over translations and the number of the wire's atoms, with the lowest forms relaxed in r²SCAN. The orientation and termination were chosen, and the interface was kept sharp."}, "doubts": ["Some of these results are doubtful; see the notes after them."], "in_the_perfect_crystal": [{"form": "in place of Mo", "r²SCAN": {"site_without_the_guest": {"neighbours": "14 Mo at a mean 2.91 Å", "Voronoi_volume_A3": 15.6}, "guest_to_neighbours_A": {"Mo": [2.71, 2.71, 2.71, 2.71, 2.71, 2.71, 2.71, 2.71, 3.14, 3.14, 3.14, 3.14, 3.14, 3.14]}, "guest_Voronoi_volume_A3": 15.4, "largest_move_of_the_host_A": 0.02, "guest_Bader_charge_e": 0.74, "guest_Hirshfeld_moment_muB": 0.0}, "PBEsol": {"guest_Hirshfeld_moment_muB": 0.0}, "RPBE": {"guest_Hirshfeld_moment_muB": 0.0}}], "at_the_interface": [{"form": "in place of Mo, 3.5 Å from the plane (the tightest site)", "r²SCAN": {"site_without_the_guest": {"neighbours": "14 Mo at a mean 2.90 Å", "Voronoi_volume_A3": 15.5}, "guest_to_neighbours_A": {"Mo": [2.69, 2.69, 2.7, 2.71, 2.72, 2.72, 2.72, 2.72, 3.12, 3.12, 3.12, 3.12, 3.13, 3.14]}, "guest_Voronoi_volume_A3": 15.3, "largest_move_of_the_host_A": 0.02, "guest_Bader_charge_e": 0.74, "guest_Hirshfeld_moment_muB": 0.0, "segregation_energy_eV": 0.06}, "PBEsol": {"guest_Hirshfeld_moment_muB": 0.0}, "RPBE": {"guest_Hirshfeld_moment_muB": 0.0}}, {"form": "in place of Mo, 1.0 Å from the plane, towards the Ta (the roomiest site)", "r²SCAN": {"site_without_the_guest": {"neighbours": "4 Mo at a mean 2.96 Å and 7 Ta at a mean 2.81 Å", "Voronoi_volume_A3": 16.6}, "guest_to_neighbours_A": {"Mo": [2.54, 2.63, 3.06, 3.06], "Ta": [2.65, 2.68, 2.68, 2.74, 2.74, 2.93, 3.19]}, "guest_Voronoi_volume_A3": 15.9, "largest_move_of_the_host_A": 0.18, "guest_Bader_charge_e": 0.31, "guest_Hirshfeld_moment_muB": 0.0, "segregation_energy_eV": 0.4}}], "lowest_form": {"segregation_energy_eV": {"r²SCAN": 0.06, "PBEsol": 0.05, "RPBE": 0.05}, "agreement": "In r²SCAN the guest prefers the bulk. In PBEsol and RPBE the value is within 0.05 eV of zero. They span 0.01 eV, or 17% of the largest."}, "cohesion": {"method": "The cell is parted between its two materials by 13 Å of vacuum, with a dipole correction, and relaxed. The change in the work of separation is the guest's energy on the faces less that in its lowest form at the interface (Rice and Wang's measure), so a positive one strengthens it and a negative one embrittles it. This is ideal brittle parting, with no plasticity, and it matters only as far as the guest gathers there. r²SCAN relaxed 9 of the potential's forms on the faces. The two materials stay joined at the cell's second interface.", "lab_check": "This sort missed its lab check, of the sign of a guest's effect on adhesion. With the guest in the lowest form that counted on either face, r²SCAN (in some cases r²SCAN+rVV10) had the right sign in 12 of 13 cases where it lowers a measured adhesion, and in 6 of 11 where it raises one (3 of 11 before we found values on oxides' faces unsound, and stopped counting them). With the guest kept on the wire's face those were 9 of 13 and 9 of 11. Most of the measurements are loose, and a bare face can be far more reactive than a real one.", "with_the_guest_on_the_face_of_the_wire": {"form": "in place of Mo, 4.0 Å beneath the outermost plane of the face of Mo, which is only of adatoms", "r²SCAN": {"site_without_the_guest": {"neighbours": "14 Mo at a mean 2.89 Å", "Voronoi_volume_A3": 15.3}, "guest_to_neighbours_A": {"Mo": [2.58, 2.66, 2.66, 2.72, 2.72, 2.72, 2.73, 2.73, 3.08, 3.12, 3.12, 3.13, 3.13, 3.18]}, "guest_Voronoi_volume_A3": 15.1, "largest_move_of_the_host_A": 0.06, "guest_Bader_charge_e": 0.76, "guest_Hirshfeld_moment_muB": 0.0, "change_in_work_function_eV": -0.01, "segregation_energy_eV": 0.0}, "PBEsol": {"guest_Hirshfeld_moment_muB": 0.0}, "RPBE": {"guest_Hirshfeld_moment_muB": 0.0}, "change_in_work_of_separation_eV_per_guest": {"r²SCAN": -0.05, "PBEsol": -0.05, "RPBE": -0.04}, "at_this_coverage": {"r²SCAN": {"J_m2": -0.01, "percent_of_the_clean_work": -0.2}}, "agreement": "In r²SCAN, PBEsol and RPBE the value is within 0.05 eV of zero."}, "with_the_guest_on_the_face_of_the_other_material": {"form": "added, 1.9 Å beyond the outermost plane of the face of Ta", "r²SCAN": {"guest_to_neighbours_A": {"Ta": [2.57, 2.57, 2.97, 2.98]}, "largest_move_of_the_host_A": 0.06, "guest_Bader_charge_e": 0.07, "guest_Hirshfeld_moment_muB": 2.71, "change_in_work_function_eV": -0.89, "segregation_energy_eV": 1.04}, "PBEsol": {"guest_Hirshfeld_moment_muB": 2.27}, "RPBE": {"guest_Hirshfeld_moment_muB": 2.44}, "change_in_work_of_separation_eV_per_guest": {"r²SCAN": 0.99, "PBEsol": 1.57, "RPBE": 1.19}, "at_this_coverage": {"r²SCAN": {"J_m2": 0.25, "percent_of_the_clean_work": 4.7}}, "agreement": "The methods agree on the sign. In r²SCAN, PBEsol and RPBE it raises the work of this parting, which isn't the easiest. They span 0.58 eV, or 37% of the largest."}}, "structure": {"about": "The lowest form at the interface, relaxed in r²SCAN, in Å, from the guest outwards. The interface is normal to z.", "cell": [[8.186, 0.0, 0.0], [-2.729, 7.718, 0.0], [-0.627, 1.257, 22.919]], "atoms": "V 0.00 0.00 0.00; Mo 0.90 1.28 -2.19; Mo -0.91 -1.28 -2.19; Mo 0.90 1.28 2.21; Mo -0.91 -1.29 2.21; Mo 0.90 -2.56 0.02; Mo 2.72 0.00 0.02; Mo -0.91 2.56 0.02; Mo -2.72 0.00 0.02; Mo -1.80 1.26 2.21; Mo 1.78 -1.27 2.22; Mo 1.81 -1.28 -2.19; Mo -1.82 1.28 -2.19; Mo 1.81 2.55 0.02; Mo -1.81 -2.56 0.03; Mo 0.00 0.00 -4.44; Mo 3.63 1.28 -2.20; Mo -0.01 -3.86 -2.20; Mo -0.01 3.86 2.23; Mo 3.63 -2.58 0.02; Mo -3.64 2.57 0.02; Mo -3.65 -1.28 2.22; Ta -0.01 -0.02 4.61; Mo -2.73 0.00 -4.43; Mo 2.73 0.00 -4.43; Mo 0.91 -2.57 -4.43; Mo -0.91 2.57 -4.43; Mo -2.72 3.85 2.22; Mo 4.55 -1.29 -2.20; Mo 2.72 -3.86 -2.20; Mo -4.55 1.28 2.23; Ta -2.70 -0.13 4.53; Ta 0.78 -2.59 4.54; Ta 2.69 0.08 4.57; Ta -0.82 2.56 4.57; Mo -1.83 -2.57 -4.43; Mo 1.82 2.57 -4.43; Mo -1.90 -2.68 4.47; Ta 1.88 2.66 4.51; Ta -3.53 2.51 4.52; Ta 3.54 -2.49 4.52; Mo 3.63 -2.57 -4.43; Mo -3.64 2.57 -4.43; Mo -0.92 -1.28 -6.64; Mo 0.94 1.26 -6.66; Mo -1.82 1.28 -6.65; Mo 1.82 -1.30 -6.64; Mo 5.45 -3.86 -2.20; Mo -5.46 3.86 2.24; Ta -1.57 0.90 7.00; Ta 1.40 -1.17 7.00; Ta 1.16 1.66 7.02; Ta -1.36 -1.96 6.97; Mo -0.04 -3.83 -6.65; Mo 3.65 1.28 -6.65; Ta 4.05 -0.21 7.05; Ta -1.53 3.73 7.07; Mo 2.73 -3.86 -6.65; Mo 4.55 -1.29 -6.67; Ta -4.36 2.75 7.07; Ta 4.08 -3.18 7.08; Mo 0.06 0.01 -8.87; Mo -0.92 2.58 -8.72; Mo 0.83 -2.59 -8.87; Mo -2.71 0.03 -8.90; Ta -0.11 -0.17 9.31; Mo 2.80 -0.06 -8.94; Mo 1.83 2.50 -8.87; Mo 5.44 -3.85 -6.64; Mo -1.90 -2.53 -8.94; Ta 2.60 0.78 9.32; Ta -0.15 2.72 9.33; Ta -2.81 -1.13 9.31; Ta -0.09 -3.06 9.31; Ta -2.87 1.76 9.33; Ta 2.65 -2.10 9.33; Mo -3.66 2.64 -8.87; Mo 3.61 -2.61 -8.90; Ta 2.62 3.68 9.31; Ta -0.91 -0.57 -11.30; Ta 1.75 0.60 -11.32; Ta -0.85 2.43 -11.31; Ta 1.93 -2.28 -11.30; Ta -0.72 -3.44 -11.32; Ta -3.66 1.38 -11.30; Ta 4.61 -1.42 -11.27; Ta 4.69 -4.23 -11.30"}, "notes_on_the_results": {"doubts": ["One added Mo atom has entered the first layer of Ta, so this interface isn't quite sharp, and further mixing wasn't tried."]}, "run_times": ["relaxations with the learned potential PET-MAD, which propose the guest's sites, 3 runs (87 to 128 atoms): 73 to 106 s each on 16 vCPUs (AMD EPYC).", "r²SCAN relaxation, 15 runs (87 to 128 atoms): 177 to 1,050 s each on 8 vCPUs (AMD EPYC, AMD EPYC 9755, Intel Xeon, Intel Xeon Platinum 8488C).", "r²SCAN relaxation, 3 runs (87 to 129 atoms): 419 to 1,002 s each on 16 vCPUs (AMD EPYC 9755, Intel Xeon, Intel Xeon Platinum 8488C).", "r²SCAN single point, with a search for lower electronic states, in the DFT code, 2 runs (128 atoms): 340 to 729 s each on 16 vCPUs (AMD EPYC, AMD EPYC 9755).", "PBEsol stresses of the perfect crystal, for its lattice, in the DFT code (1 atoms): 5 s on 16 vCPUs (AMD EPYC).", "PBEsol single point, with a search for lower electronic states, in the DFT code (128 atoms): 242 s on 16 vCPUs (Intel Xeon).", "PBEsol single point, with a search for lower electronic states, in the DFT code (128 atoms): 25 s on one H200.", "RPBE stresses of the perfect crystal, for its lattice, in the DFT code (1 atoms): 4 s on 16 vCPUs (AMD EPYC).", "RPBE single point, with a search for lower electronic states, in the DFT code (128 atoms): 382 s on 16 vCPUs (Intel Xeon).", "RPBE single point, with a search for lower electronic states, in the DFT code (128 atoms): 15 s on one H200.", "r²SCAN relaxation, in which at least one calculation stopped for want of memory, 10 runs: 308 to 944 s each on 8 vCPUs (AMD EPYC, AMD EPYC 9755, Intel Xeon, Intel Xeon 6975P-C).", "r²SCAN single point, with a search for lower electronic states, in the DFT code (87 atoms): 863 s on 8 vCPUs (AMD EPYC).", "r²SCAN single point, with a search for lower electronic states, in the DFT code, 10 runs (87 to 88 atoms): 26 to 48 s each on one H100.", "PBEsol single point, with a search for lower electronic states, in the DFT code, 4 runs (87 atoms): 512 to 1,450 s each on 8 vCPUs (AMD EPYC 9755, Intel Xeon).", "RPBE single point, with a search for lower electronic states, in the DFT code, 4 runs (87 atoms): 481 to 1,079 s each on 8 vCPUs (Intel Xeon, Intel Xeon 6975P-C).", "r²SCAN relaxation, 9 runs (87 to 88 atoms): 23 to 71 s each on one H100.", "r²SCAN single point, with a search for lower electronic states, in the DFT code, in which at least one calculation stopped for want of memory (87 atoms): 2,020 s on 8 vCPUs (AMD EPYC).", "r²SCAN single point, with a search for lower electronic states, in the DFT code (87 atoms): 54 s on one H200.", "PBEsol single point, with a search for lower electronic states, in the DFT code (88 atoms): 31 s on one H100.", "RPBE single point, with a search for lower electronic states, in the DFT code (88 atoms): 29 s on one H100."]}